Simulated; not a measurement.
{"step": "SiHF3* → SiHF2* + F*", "face": "Ir(111)", "about": "Part of a network of reactions for the thermal atomic layer deposition of Ir on itself. The slab was cut from the crystal at rev-vdW-DF2's lattice (a = 3.859 Å), and is 11.1 Å thick, with its lowest 67% of atoms held. In rev-vdW-DF2's tests of this slab with Cl, CO and an adatom, a finer k-mesh than the energies' moved an energy of adsorption by up to 0.02 eV (1.0%), a wider cell (where the site was the same) by 0.05 eV (2.3%), and more held layers by 0.06 eV (2.9%), where the percentages are of those energies' mean size.", "method": "Plane-wave PAW DFT in our DFT code. rev-vdW-DF2 made the structures and vibrations, from starts that learned potentials proposed, and r²SCAN+rVV10, optB88-vdW and RPBE are single points on those structures. optB88-vdW is close kin to rev-vdW-DF2, so their agreement shows little, and RPBE has no dispersion, so it binds large fragments too weakly. A star marks what is adsorbed. Each fragment is alone in its cell on a clean face, where a film that grows is crowded and rough. Energies are electronic, with no zero-point energy unless they say so. The slab is Ir96, with its lowest 64 atoms held, in a cell of 1.03 nm² by 30 Å, with a dipole correction. Its k-mesh is 2×2 shifted for structures and 3×3 shifted for energies, which are extrapolated from a Gaussian smearing of 0.2 eV. Each energy had a search for lower electronic states. rev-vdW-DF2's also tested for a magnet, and the other methods have spin only where it found one. Wavenumbers are with the slab held still, so by the reduced mass the stretch of a bond to one of its atoms is too low, by up to about half where that atom is much the lighter. Reactants and products are each at their lowest found, and apart, from runs that aren't among those timed here. For a metal complex that any cycle doses, a whole silane, H2, O2, O3 and N2O, that is only among the forms in which it lands from the gas. Free molecules and solids were relaxed in rev-vdW-DF2 too, in cells and meshes of their own, and each method has one cutoff for them and the slab. Atoms count as bonded within 1.22 times the sum of their covalent radii plus 0.1 Å, and hollows of different stacking aren't told apart.", "search": "The learned potential PET-MAD began 18 scans and 40 guesses with the bonds half made, and refined the lowest, which it also tried at 24 other places. Another learned potential climbed from 32 copies of the lowest tops. DFT tried 3 of the lowest paths, and a lower one may exist. Moves between sites and conformers are taken to be faster than the step. One calculator jumped between all these structures, which is the likely cause of any warning on its trajectory's energy.", "known_errors": ["Against 15 barriers of small molecules on Ru, Rh, Ir and NiAl, derived from measurements (three are those of functionals that match molecular beams, one of them RPBE), the mean absolute error was 0.41 eV (46% of the mean size) in rev-vdW-DF2, 0.50 (55%) in r²SCAN+rVV10, 0.35 (39%) in optB88-vdW and 0.16 (18%) in RPBE. On average rev-vdW-DF2 put the 7 from the gas 0.56 eV (77%) too low, the 5 splittings on the surface 0.29 eV (31%) too low and the 3 recombinations 0.28 eV (22%) too high. In rev-vdW-DF2, 29 differences between them of over 0.2 eV (0.87 on average) were 58% off, and 86% had the right sign. So rev-vdW-DF2 missed our pass mark (0.2 eV and 25%, with differences under 50% off and 85% right in sign). RPBE met it. Trends between faces are barely tested. No measured case had a halogen, a precursor or a large ligand, or was on Mo or a silicide.", "A random 162 steps were searched again on PET-MAD alone, about three times as hard and from another seed. In rev-vdW-DF2 its top was over 0.1 eV lower (about 14% of a typical barrier) in 24, and that much higher in 11. Only 10 of the lower ones were converged saddles that lead to the products, and those were at most 0.5 eV lower.", "As a test of the program alone, VASP made r²SCAN+rVV10 single points on the same structures for 1099 steps of smaller fragments without spin. Its barriers differed from our DFT code's by a mean 0.004 eV (0.6% of their mean size), and by at most 0.03."], "outcome": "The top is a saddle that was converged on DFT's forces, with a negative curvature along its mode. DFT relaxations from its two sides gave the structures before and after it. Those could stop at 0.05 eV/Å, so either may be a shelf and no true minimum.", "top_above_the_reactants_eV": {"rev-vdW-DF2": 1.01, "r²SCAN+rVV10": 0.92, "optB88-vdW": 1.03, "RPBE": 1.37, "range": "0.45 eV, 42% of their mean size (0.11 eV without RPBE)"}, "top_above_the_free_molecule_eV": {"rev-vdW-DF2": 0.79, "r²SCAN+rVV10": 0.59, "optB88-vdW": 0.74, "RPBE": 1.52, "range": "0.93 eV, 102% of their mean size (0.20 eV without RPBE)", "signs": "agree"}, "reaction_energy_eV": {"rev-vdW-DF2": 0.64, "r²SCAN+rVV10": 0.54, "optB88-vdW": 0.67, "RPBE": 0.9, "range": "0.36 eV, 52% of their mean size (0.13 eV without RPBE)", "signs": "agree"}, "rates": {"about": "By transition-state theory, at kT/h over the highest in free energy of the top and the two sides, with no tunnelling, diffusion or count of equivalent paths. Where two fragments meet, a constant is per site, and is to be multiplied by both coverages. The adsorbate's atoms vibrate harmonically on a rigid slab, with imaginary modes and those under 50 cm⁻¹ raised to that, which understates the entropy of what is loosely bound.", "°C": [200, 300, 400], "forward": {"rev-vdW-DF2_zero_point_change_to_the_top_eV": -0.03, "rev-vdW-DF2_prefactor_over_the_top_at_300_°C_per_s": "4.2e+11", "log10_rate_constant_per_s": {"rev-vdW-DF2": [1.2, 3.0, 4.3], "r²SCAN+rVV10": [2.1, 3.8, 4.9], "optB88-vdW": [1.0, 2.8, 4.2], "RPBE": [-2.7, -0.2, 1.6], "range": [4.8, 4.0, 3.3], "range_without_RPBE": [1.1, 1.0, 0.7]}}, "backward": {"rev-vdW-DF2_zero_point_change_to_the_top_eV": 0.01, "rev-vdW-DF2_prefactor_over_the_top_at_300_°C_per_s": "2.4e+12", "log10_rate_constant_per_s": {"rev-vdW-DF2": [8.4, 9.1, 9.6], "r²SCAN+rVV10": [8.2, 8.9, 9.5], "optB88-vdW": [8.5, 9.2, 9.6], "RPBE": [7.3, 8.2, 8.8], "range": [1.2, 1.0, 0.8], "range_without_RPBE": [0.3, 0.3, 0.1]}}, "from_the_gas": {"about": "Of an ideal gas that is trapped at every collision, and then either leaves or takes this step, on 15 sites a nm².", "collisions_per_site_and_s_at_10_Pa": [8700.0, 7900.0, 7300.0], "log10_chance_per_collision": {"rev-vdW-DF2": [-12.1, -10.5, -9.3], "r²SCAN+rVV10": [-9.9, -8.7, -7.8], "optB88-vdW": [-11.5, -10.0, -8.9], "RPBE": [-19.8, -16.9, -14.7], "range": [9.9, 8.2, 6.9], "range_without_RPBE": [2.2, 1.8, 1.5]}}}, "in_rev-vdW-DF2": {"apart": {"SiHF3*": "no bond to the slab", "F*": "F to 1 Ir", "SiHF2*": "Si to 1 Ir"}, "along_the_path": {"before": {"eV_against_the_top_on_the_structures_mesh": -1.01, "parting_Si2–F5_Å": 1.59, "bonded": "no bond to the slab"}, "top": {"eV_against_the_top_on_the_structures_mesh": 0.0, "parting_Si2–F5_Å": 1.72, "bonded": "Si to 1 Ir; F to 1 Ir"}, "after": {"eV_against_the_top_on_the_structures_mesh": -0.4, "parting_Si2–F5_Å": 2.94, "bonded": "Si to 1 Ir; F to 1 Ir"}}, "at_the_top": {"bonds_to_the_slab_Å": {"Si2–Ir(s)": [2.83], "F5–Ir(s)": [2.27]}, "own_bonds_Å": {"F1–Si2": 1.61, "Si2–H3": 1.48, "Si2–F4": 1.64, "Si2–F5": 1.72}, "bader_charge_e": -0.22, "bader_charges_e": {"F1": -0.85, "Si2": 2.92, "H3": -0.62, "F4": -0.85, "F5": -0.82}, "work_function_eV": {"clean": 5.75, "with_it": 5.95}, "d_band_centre_of_the_bonded_atoms_when_clean_eV": -2.13, "largest_move_of_a_slab_atom_Å": 0.07, "wavenumbers_cm-1": "168i 29 48 67 81 132 241 323 339 528 703 769 838 990 2208", "structure_Å": "F1 0.00 0.00 3.07; Si2 0.19 1.57 2.79; H3 -0.02 2.42 3.98; F4 1.82 1.70 2.73; F5 -1.42 1.87 2.25; Ir(s) 0.93 1.82 0.07; Ir(s) -1.80 1.82 0.01"}}, "notes": ["SiHF3* is taken as it lands from the gas, with no full bond from its Si to the slab. A form with one may be much lower, and may be the one in which it lands on another face.", "In RPBE the reactant lies above the free molecule at this structure, so that method's rates here mean little."], "doubts": ["Some of these results are doubtful; see the notes after them."], "notes_on_the_results": {"doubts": ["On PET-MAD the molecule broke as it landed in 67 of 112 tries, so it probably also has a faster way to split than this one."]}, "run_times": ["a search for a fragment's poses with the learned potential PET-MAD (101 atoms): 865 s on 16 vCPUs (Intel Xeon).", "a search for a step's saddles with the learned potential PET-MAD (101 atoms): 4,085 s on 16 vCPUs (Intel Xeon).", "rev-vdW-DF2 search for a saddle and its ends in our DFT code, with the learned potential PET-MAD choosing the steps, 2 runs (101 atoms): 791 to 16,347 s each on 16 vCPUs (AMD EPYC, Intel Xeon).", "rev-vdW-DF2 relaxation of a slab in our DFT code (96 atoms): 58 s on 16 vCPUs (AMD EPYC).", "rev-vdW-DF2 single point on a slab in our DFT code, with a search for lower electronic states, 3 runs (96 to 101 atoms): 37 to 553 s each on 16 vCPUs (AMD EPYC).", "r²SCAN+rVV10 single point on a slab in our DFT code, with a search for lower electronic states, 2 runs (96 to 101 atoms): 276 to 646 s each on 16 vCPUs (AMD EPYC, Intel Xeon).", "optB88-vdW single point on a slab in our DFT code, with a search for lower electronic states, 2 runs (96 to 101 atoms): 70 to 386 s each on 16 vCPUs (AMD EPYC, Intel Xeon).", "RPBE single point on a slab in our DFT code, with a search for lower electronic states, 2 runs (96 to 101 atoms): 52 to 75 s each on 16 vCPUs (AMD EPYC).", "searches for saddles and their ends with a learned potential, and not DFT (101 atoms): 25 s on one shared H100.", "rev-vdW-DF2 force constants of an adsorbate by finite differences in our DFT code (101 atoms): 1,352 s on 16 vCPUs (Intel Xeon)."]}